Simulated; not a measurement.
{"formula": "CdGeO3", "space_group": "R-3", "property": "lattice thermal conductivity", "of": {"temperature_K": 600}, "method": {"name": "the phonons' Boltzmann equation with three-phonon, four-phonon and isotope scattering, and wave-like tunnelling between branches, on forces from r²SCAN", "program": "The DFT code, phono3py 4.13 and FourPhonon 1.3, with our own scripts for the force constants", "known_error": "In our test of r²SCAN near 300 K on 7 crystals with such strongly damped phonons, it was typically a factor of 1.4 from the measured value, and mostly too low."}, "notes": ["The conductivity is a mean over directions, for the perfect lattice as it is at 0 K, whether or not that survives to this temperature.", "The force constants were fitted to the forces in 142 randomly displaced supercells, with Born charges found by perturbation theory with r²SCAN.", "The strongest bonds set the cubic forces' share, which says little of a loosely held atom.", "The carriers' medians are weighted by the heat that each mode carries, and that of the free path needn't be the product of the other two. These medians follow whichever modes still carry the heat, so more scattering can raise them.", "Branches are counted from the lowest at each wavevector.", "The phonons' mesh has 1,089 wavevectors, and a listed mode's share of the heat is that of all its equivalent wavevectors together. The modes nearest Γ also stand for the longer waves that the mesh misses, so their shares, and those of the lowest frequencies, depend on the mesh.", "Tunnelling between branches is in the conductivity, and is left out of the shares of the heat and of the medians.", "Wavevectors q are in the reciprocal axes of the conventional cell.", "The remaining notes are on the crystal's structure and ground state.", "The measured crystal that matches it was made under high pressure, and may be only metastable at normal pressure.", "A real form can lie above another if it is made at high pressure or temperature. DFT can also misrank two forms, as r²SCAN puts rutile above anatase, and hcp Co above bcc.", "The gap of an oxide of Zn, Cd, In or tetravalent Sn in r²SCAN is often half the real one."], "caution": "Some of these results are doubtful; see the notes after them.", "structure": {"cell": {"a": 5.111, "c": 15.016}, "sites": [["Cd", "6c", 0, 0, 0.1336], ["Ge", "6c", 0, 0, 0.3405], ["O", "18f", 0.0103, 0.3933, 0.929]], "relaxed_in": "r²SCAN", "starting_structure": "a measured one from the Crystallography Open Database"}, "values": {"conductivity_W_per_m_K": 4.3, "conductivity_by_axis_W_per_m_K": {"a": 4.7, "b": 4.7, "c": 3.5}, "isotopically_pure_conductivity_W_per_m_K": 4.3, "conductivity_in_100_nm_grains_W_per_m_K": 3.2, "conductivity_by_axis_within_one_100_nm_grain_W_per_m_K": {"a": 3.5, "b": 3.5, "c": 2.6}, "frequency_below_which_heat_is_carried_in_100_nm_grains_cm-1": {"50%": 78, "90%": 266}, "percent_of_heat_by_the_lowest_three_branches_in_100_nm_grains": 66, "lattice_thermal_diffusivity_mm2_per_s": 1.3, "isochoric_heat_capacity_MJ_per_m3_K": 3.38, "heat_carriers": {"median_free_path_nm": 24, "median_speed_km_per_s": 3.3, "median_lifetime_ps": 6.9, "percent_of_heat_capacity_that_carries_half_the_heat": 0.6}, "frequency_below_which_heat_is_carried_cm-1": {"50%": 61, "90%": 224}, "percent_of_heat_by_frequency_cm-1": {"0 to 50": 39, "50 to 100": 36, "100 to 150": 10, "150 to 200": 4, "200 to 250": 4, "250 to 300": 1, "300 to 350": 1, "350 to 400": 1, "over 400": 5}, "percent_of_heat_by_branch": {"1": 20, "2": 28, "3": 27, "4": 3, "5": 4, "6": 3, "7 to 30": 15}, "modes_that_carry_the_most_heat": [{"branch": 3, "at": "q = (1/11, 0, 0)", "equivalent_wavevectors": 6, "frequency_cm-1": 47, "speed_km_per_s": 6.6, "lifetime_ps": 24, "percent_of_heat": 9.7}, {"branch": 2, "at": "q = (1/11, 0, 0)", "equivalent_wavevectors": 6, "frequency_cm-1": 25, "speed_km_per_s": 3.6, "lifetime_ps": 37, "percent_of_heat": 4.3}, {"branch": 2, "at": "q = (1/11, 0, 1/3)", "equivalent_wavevectors": 6, "frequency_cm-1": 36, "speed_km_per_s": 3.5, "lifetime_ps": 32, "percent_of_heat": 3.3}, {"branch": 3, "at": "q = (0, 0, 1/3)", "equivalent_wavevectors": 2, "frequency_cm-1": 44, "speed_km_per_s": 5.8, "lifetime_ps": 24, "percent_of_heat": 3.1}, {"branch": 2, "at": "q = (0, 1/11, 1/3)", "equivalent_wavevectors": 6, "frequency_cm-1": 36, "speed_km_per_s": 3.4, "lifetime_ps": 28, "percent_of_heat": 2.7}, {"branch": 3, "at": "q = (1/11, 0, 1/3)", "equivalent_wavevectors": 6, "frequency_cm-1": 60, "speed_km_per_s": 6.0, "lifetime_ps": 8.4, "percent_of_heat": 2.5}, {"branch": 1, "at": "q = (0, 1/11, 1/3)", "equivalent_wavevectors": 6, "frequency_cm-1": 32, "speed_km_per_s": 3.9, "lifetime_ps": 18, "percent_of_heat": 2.5}, {"branch": 3, "at": "q = (0, 1/11, 1/3)", "equivalent_wavevectors": 6, "frequency_cm-1": 57, "speed_km_per_s": 5.5, "lifetime_ps": 7.7, "percent_of_heat": 2.0}], "heat_capacity_weighted_anharmonic_linewidth_percent_of_frequency": 4.0, "cubic_forces_at_classical_thermal_displacements_percent_of_harmonic": 19, "four_phonon_percent_of_heat_carrying_phonons_scattering": 13, "tunnelling_percent_of_conductivity": 12}, "ground_state": {"method": "r²SCAN", "program": "dft", "energy_above_hull_meV_per_atom": 12, "magnetic_order": "none"}, "notes_on_the_results": {"notes": ["The conductivity would be 13% higher without four-phonon scattering, and unchanged in the relaxation-time approximation.", "Our own correction for the longest sound waves, which phono3py's mesh samples poorly, gives 12% of the conductivity.", "The grains' walls are taken to scatter every phonon. The conductivity in grains includes 0.51 W/(m K) of tunnelling, which was calculated again with the walls' scattering added to the modes' widths. The values by axis within one grain include tunnelling.", "Tunnelling isn't calculated again for the mean values without four-phonon scattering and with one isotope of each element, but is held at 0.51 W/(m K).", "By the fitted force constants, the lowest optical mode at Γ is 113 cm⁻¹, moving the atoms mostly along c, with 96% of its kinetic energy on Cd; and the lowest mode of the waves that double the cell, at q = (0, 0, 3/2), is 67 cm⁻¹, moving the atoms mostly perpendicular to c, with 46% of its kinetic energy on Ge, 30% on Cd and 24% on O. A mode can be low because its atoms are heavy, so these shares needn't show which atom is held most loosely.", "At 600 K its phonons are strongly damped. Heat then also shifts their frequencies, which is left out, and can change the value by a third or more.", "A separate calculation of its harmonic spectrum, by frozen waves, found no imaginary mode at its own wavevectors.", "The remaining notes are on the crystal's structure and ground state.", "Another structure of this formula, one from the Materials Project in space group I4_1/a, lies 7 meV per atom below the crystal."]}, "run_times": {"this_property": ["Drawing of randomly displaced supercells: 2 s on 4 vCPUs (AMD EPYC).", "r²SCAN single point, 146 runs: from 6 s (30 atoms, 9 k-points) to 47 s (50 atoms, 9 k-points) on 4 vCPUs, summing to 45 min.", "r²SCAN DFPT permittivity and Born charges with their ground state (10 atoms, 162 k-points, further k-points of its own for the field's response): 26 s on 16 vCPUs (Intel Xeon).", "phono3py and FourPhonon, phonon Boltzmann transport with three-phonon scattering and randomly sampled four-phonon processes, after a fit of force constants to given forces (10 atoms, 1,089 three-phonon q-points): 4.6 min on 16 vCPUs (AMD EPYC).", "Together these used 4.3 vCPU-hours."]}}